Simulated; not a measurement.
{"formula": "InSb2Te4", "space_group": "R-3m", "property": "surface energy and work function", "of": {"face": "(0 0 0 1)", "termination": "Te, with Sb at 1.70 Å beneath it as cut"}, "method": {"name": "r²SCAN+rVV10 on a slab", "program": "dft", "known_error": "In our r²SCAN tests, work functions were 0.2 eV too low on average and up to 0.7 (37 faces of 16 crystals), and five elements' mean surface energies within 21% of measurement; compounds' are untested."}, "notes": ["The surface stress is rough: in our test on one face of a metal, it went from 0.8 to 1.9 N/m with the mesh and the thickness.", "Layers, chains or molecules can stay where the learned potential left them, with forces under the limit, so the outer atoms' moves are unsure.", "The cut breaks no bond between nearest neighbours.", "The slab is bare and stoichiometric. A learned potential (PET-OMat) chose its cut and starting positions, from which r²SCAN+rVV10 relaxed it. A reconstruction may have been missed, and no other thickness was tried.", "The values leave out spin–orbit coupling."], "values": {"surface_energy_J_per_m2": 0.17, "cleavage_energy_meV_per_A2": 21.8, "work_function_eV": 4.66, "tensile_surface_stress_averaged_over_directions_N_per_m": 0.2, "outer_atoms_move_out_from_slab_middle_A": {"Te": -0.01}}, "structure": {"cell": {"a": 4.291, "c": 41.81}, "sites": [["In", "3a", 0, 0, 0], ["Sb", "6c", 0, 0, 0.4243], ["Te", "6c", 0, 0, 0.1317], ["Te", "6c", 0, 0, 0.2898]], "relaxed_in": "r²SCAN+rVV10", "starting_structure": "a calculated one from the Alexandria database", "slab": {"atoms": 7, "thickness_A": 13.9, "surface_cell": {"a": 4.29, "b": 4.29, "gamma": 120.0}}}, "ground_state": {"method": "r²SCAN+rVV10", "program": "dft", "energy_above_hull_meV_per_atom": 37, "magnetic_order": "none"}, "run_times": {"this_property": ["The learned potential PET-OMat, first guess at the structure, which DFT may not use (7 atoms): 9 s on 4 vCPUs (AMD EPYC).", "The learned potential PET-OMat, screening and relaxations of candidate slabs, 3 runs (at most 112 atoms): from 33 s (1 face) to 2.8 min (15 faces) on 16 vCPUs, summing to 4.1 min.", "r²SCAN+rVV10 relaxation in a fixed cell (7 atoms, 81 k-points, cell with vacuum, 5 steps): 4 s on 16 vCPUs (AMD EPYC).", "r²SCAN+rVV10 single point, 2 runs (7 atoms): 7 s (169 k-points, cell with vacuum) and 2.4 min (845 k-points) on 4 vCPUs.", "r²SCAN+rVV10 relaxation in a fixed cell, 2 runs (28 atoms, cell with vacuum): 36 s (18 k-points, 8 steps) and 1.7 min (27 k-points, 7 steps) on 16 vCPUs.", "r²SCAN+rVV10 single point, 4 runs: from 35 s (7 atoms, 936 k-points) to 90 s (28 atoms, 52 k-points, cell with vacuum) on 16 vCPUs (Intel Xeon), summing to 4.5 min.", "Together these used 3.1 vCPU-hours.", "These runs were for 3 cuts of its faces together."]}}